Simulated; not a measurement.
{"material": "amorphous As₃₀Se₄₅Te₂₅", "family": "infrared chalcogenide glasses", "design": {"base": "Se", "second": "As", "second_percent": 30, "third": "Te", "third_percent": 25, "fourth": null, "fourth_percent": 0}, "nominal_atomic_percent": {"As": 30.0, "Se": 45.0, "Te": 25.0}, "method": "One cell of this glass, which learned potentials quenched from the melt and DFT then relaxed. One cell's values scatter about the glass's. The melts were cooled under a load, which was chosen to bring six trial glasses near their measured densities. So fast a quench leaves more disorder than a real glass has, and the composition may really crystallise or unmix. VASP then calculated the cells in r²SCAN+rVV10 at one k-point, without spin. A cell counts as relaxed if no force is over 0.15 eV/Å. A learned potential proposes how the ions follow a strain or a field, and directions in which it slides are pinned. That can leave one cell's modulus a fifth too high. The moduli are Voigt's averages, an upper bound. Neighbours are counted within 0.4 Å of the sum of their covalent radii but not across four-membered rings, and their means are over the atoms. The mean bond length averages each kind of bond's median. The formation energy is from the elements' crystals and molecules, whose runs had their own cutoff and k-meshes, with no correction. The electrons' responses are plain r²SCAN's. The spectrum is of independent electrons on a finer mesh, with the empty bands raised by HSE06's shift. Tauc's line is fitted where α is 100,000 to 400,000 per cm. The index is at 1550 nm, from that spectrum alone. The index leaves out the defects' absorption, below the Tauc gap or under 0.25 eV in r²SCAN. A nearly gapless cell's index can be a fifth from the others'.", "check_against_measurements": {"summary": "Against measurements on chalcogenide films and glasses, this method's mean error, and its root-mean-square error in a change, were: density 3% low and 4% (32 cases, and 1 with no value); Young's modulus 14% low and 20% (32 cases); index 7% high and 11% (18 cases); dielectric constant κ 4% high and 24% (8 cases, and 2 with no value); Tauc gap 22% low and 29% (27 cases). Over amorphous materials of all sorts, they were 1% high and 2% for 50 bond lengths, and 1% high and 13% for 53 coordination numbers. Between like materials the Tauc gap did no better than predicting no change. There were too few cases to judge dielectric constant κ. No formation energy or thermal conductivity was compared.", "properties": {"density": {"bar": "met", "least_change_taken_as_resolved": "10%"}, "Young's modulus": {"bar": "missed, with an error in a change of 20%, against a bar of 13% and 44% for predicting no change", "least_change_taken_as_resolved": "22%"}, "refractive index": {"bar": "missed, with an error in a change of 11%, against a bar of 3.5% and 22% for predicting no change", "least_change_taken_as_resolved": "13%"}, "mean bond length": {"bar": "missed, with an error in a change of 2.7% among films, against a bar of 2% and 22% for predicting no change", "least_change_taken_as_resolved": "4%"}, "mean coordination number": {"bar": "missed, with an error in a change of 13% (15% among films), against a bar of 10% and 69% for predicting no change", "least_change_taken_as_resolved": "17%"}}, "failed": {"Tauc gap, between like materials": "an error in a change of 29%, against a bar of 9% and 24% for predicting no change"}}, "atoms_in_the_cell": {"As": 30, "Se": 45, "Te": 25}, "density_g_per_cm3": 4.852, "youngs_modulus_gpa": 18.295, "mean_coordination": 2.4, "mean_bond_length_angstrom": 2.525, "formation_energy_ev_per_atom": 0.009, "bulk_modulus_gpa": 14.766, "shear_modulus_gpa": 7.072, "failures": [], "structure_from_the_learned_potential": {"cubic_cell_side_angstrom": 14.588, "positions_angstrom": {"As": [[2.106, 11.89, 9.298], [8.952, 7.247, 7.878], [13.971, 10.818, 7.607], [11.078, 8.24, 3.834], [10.53, 9.352, 13.568], [2.407, 3.745, 9.096], [7.067, 2.032, 9.936], [5.075, 13.123, 14.121], [13.367, 4.6, 2.665], [1.634, 12.369, 2.319], [9.148, 8.357, 11.791], [12.019, 3.744, 14.052], [4.851, 4.943, 12.835], [1.761, 7.088, 7.232], [5.513, 3.831, 7.168], [3.552, 9.282, 4.22], [13.149, 10.628, 11.035], [5.149, 14.359, 5.768], [5.693, 11.307, 7.399], [5.524, 5.171, 10.456], [1.013, 4.52, 13.397], [4.971, 8.146, 8.718], [7.507, 0.823, 0.749], [10.76, 1.907, 9.725], [8.803, 10.352, 6.229], [14.498, 1.063, 2.511], [14.063, 2.305, 11.447], [4.693, 2.603, 1.037], [13.032, 4.344, 10.461], [0.46, 8.261, 2.385]], "Se": [[11.612, 0.592, 7.867], [11.281, 4.828, 12.048], [9.768, 3.717, 0.291], [13.89, 13.632, 5.653], [3.912, 7.924, 2.33], [14.314, 12.691, 9.084], [12.711, 8.88, 12.726], [10.626, 5.592, 8.31], [10.504, 9.022, 7.272], [5.799, 0.971, 2.449], [13.017, 5.712, 0.491], [7.403, 13.071, 0.213], [7.883, 6.743, 5.774], [2.018, 6.256, 0.107], [13.504, 9.06, 9.261], [3.028, 3.372, 12.621], [1.755, 0.056, 1.309], [12.162, 0.846, 11.375], [1.099, 9.63, 4.254], [4.657, 10.804, 0.004], [4.649, 10.446, 9.418], [7.54, 10.125, 11.798], [2.842, 7.272, 9.428], [5.925, 1.768, 13.722], [3.459, 12.881, 5.033], [7.507, 2.491, 7.588], [3.75, 7.385, 5.951], [6.046, 7.502, 10.827], [10.406, 12.192, 6.027], [0.935, 11.009, 0.548], [1.727, 10.377, 7.416], [8.326, 6.931, 13.584], [14.565, 6.369, 3.863], [5.266, 13.563, 8.068], [8.887, 0.551, 10.411], [3.994, 2.161, 8.168], [5.482, 13.167, 11.719], [10.854, 11.194, 10.288], [9.359, 9.785, 3.033], [5.654, 3.196, 4.91], [0.781, 3.264, 2.061], [7.827, 10.854, 8.377], [7.074, 13.154, 4.866], [10.461, 6.275, 2.612], [1.865, 4.645, 6.905]], "Te": [[7.95, 4.312, 10.946], [0.377, 5.911, 11.235], [4.686, 5.448, 3.67], [1.777, 12.837, 12.979], [10.757, 13.403, 2.933], [7.07, 8.559, 2.738], [6.161, 4.771, 1.453], [1.762, 10.451, 11.548], [11.439, 0.097, 0.559], [9.199, 4.89, 4.374], [3.305, 14.413, 11.124], [0.792, 1.038, 5.034], [11.092, 2.218, 5.926], [0.73, 1.673, 9.22], [12.425, 6.222, 6.566], [13.197, 12.302, 3.573], [12.548, 12.465, 13.905], [13.485, 3.627, 6.085], [10.321, 2.56, 2.502], [4.292, 11.889, 2.607], [12.605, 9.261, 1.935], [8.824, 14.128, 6.527], [6.986, 9.108, 14.552], [3.649, 7.266, 12.99], [10.078, 11.831, 12.623]]}}, "structure_relaxed_by_dft": {"cubic_cell_side_angstrom": 14.545, "positions_angstrom": {"As": [[1.567, 11.865, 9.156], [8.788, 7.198, 8.266], [13.702, 10.189, 7.415], [10.759, 8.76, 3.661], [10.431, 9.513, 13.607], [2.473, 3.659, 8.92], [7.112, 2.09, 9.998], [5.229, 13.168, 13.969], [13.406, 4.707, 2.619], [1.607, 12.481, 2.353], [8.853, 8.458, 12.045], [12.119, 3.729, 14.168], [4.783, 4.92, 12.85], [1.667, 6.962, 7.125], [5.785, 3.893, 7.221], [3.525, 9.35, 4.179], [12.746, 10.16, 10.805], [5.262, 14.36, 5.584], [5.504, 11.267, 7.247], [5.502, 5.183, 10.481], [1.078, 4.31, 13.433], [4.844, 8.177, 8.609], [7.793, 0.649, 0.908], [10.787, 1.87, 9.759], [8.782, 10.124, 6.333], [0.029, 1.242, 2.633], [14.183, 2.091, 11.41], [5.26, 2.87, 0.989], [13.12, 4.172, 10.509], [0.38, 8.333, 2.333]], "Se": [[11.525, 0.448, 7.939], [11.305, 4.536, 12.072], [9.81, 3.613, 0.341], [14.194, 13.763, 5.907], [3.862, 7.951, 2.291], [13.676, 12.187, 8.762], [12.37, 8.514, 12.6], [10.314, 5.295, 8.191], [10.439, 8.923, 7.591], [5.988, 1.096, 2.456], [13.03, 5.816, 0.459], [7.479, 12.908, 0.299], [7.59, 6.932, 6.262], [2.104, 6.016, 0.23], [13.428, 8.51, 9.202], [3.06, 3.224, 12.55], [1.817, 0.223, 1.432], [12.266, 0.646, 11.233], [1.102, 9.677, 4.206], [4.43, 10.908, 14.383], [4.384, 10.494, 9.257], [7.157, 10.068, 12.757], [2.781, 7.125, 9.284], [6.512, 1.853, 13.737], [3.459, 12.956, 4.917], [7.655, 2.408, 7.651], [3.66, 7.404, 5.874], [5.803, 7.56, 10.795], [10.414, 11.969, 5.984], [0.836, 11.152, 0.522], [1.58, 10.21, 7.425], [8.139, 6.871, 13.711], [14.433, 6.507, 3.866], [5.229, 13.557, 7.885], [8.898, 0.645, 10.637], [4.17, 2.193, 8.038], [5.846, 13.146, 11.641], [10.454, 10.72, 10.039], [9.217, 10.369, 2.559], [5.94, 3.35, 4.926], [0.923, 3.436, 2.186], [7.602, 10.748, 8.317], [7.122, 13.016, 4.725], [10.292, 6.715, 2.517], [2.018, 4.563, 6.712]], "Te": [[7.97, 4.413, 10.958], [0.429, 5.809, 11.345], [4.894, 5.597, 3.706], [1.904, 13.192, 12.585], [10.953, 13.443, 2.773], [7.024, 9.204, 2.817], [6.748, 5.05, 1.706], [1.488, 10.605, 11.491], [12.089, 14.482, 0.473], [8.98, 5.221, 4.264], [3.664, 14.374, 10.908], [0.929, 1.32, 5.211], [11.189, 1.606, 5.666], [0.881, 1.522, 9.138], [11.348, 5.757, 5.947], [13.334, 12.487, 3.834], [12.972, 12.175, 13.814], [13.392, 3.34, 5.805], [9.996, 2.829, 2.764], [4.216, 11.921, 2.478], [12.632, 9.627, 1.972], [8.849, 13.915, 6.477], [6.24, 8.573, 0.105], [3.421, 7.152, 12.88], [10.309, 11.887, 12.375]]}}, "run_times": ["melt and quench on a learned NEP in LAMMPS, and an anneal on PET-MAD-S 1.6, 6 runs (100 atoms): 1,150 to 1,280 s each on 4 vCPUs (AMD EPYC).", "r²SCAN+rVV10 relaxation in VASP, 6 runs (100 atoms): 645 to 2,095 s each on 16 vCPUs (AMD EPYC, Intel Xeon).", "r²SCAN response to a field in VASP, with no result, 3 runs: 89 to 127 s each on 16 vCPUs (AMD EPYC, Intel Xeon).", "r²SCAN+rVV10 elastic constants in VASP, 6 runs (100 atoms): 1,055 to 1,760 s each on 16 vCPUs (AMD EPYC).", "HSE06 levels in VASP, 4 runs (100 atoms): 193 to 261 s each on 16 vCPUs (AMD EPYC, Intel Xeon).", "r²SCAN optical spectrum in VASP, 4 runs (100 atoms): 380 to 667 s each on 16 vCPUs (AMD EPYC, Intel Xeon).", "r²SCAN response to a field in VASP (100 atoms): 1,160 s on 16 vCPUs (Intel Xeon).", "r²SCAN+rVV10 force constants in VASP (100 atoms): 430 s on 16 vCPUs (Intel Xeon)."]}